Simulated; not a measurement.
{"material": "amorphous SiO₂/largely crystalline HfO₂ with an oxide layer of 75% Gd and 25% Ra", "family": "dipole layers between amorphous silica and largely crystalline hafnia", "design": {"dopant": "Gd", "codopant": "Ra", "share": 25}, "added_cations_1e14_per_cm2": {"Gd": 5.44, "Ra": 1.81}, "method": "Learned potentials made this structure. NEP89 quenched the two films, and PET-MAD relaxed them, and then, with every mass set to 25 u, melted the middle of the stack at 5000 K, held it at 3200 K for 4.5 ps, cooled it to 1400 K in 9 ps and then to 100 K, and relaxed it. r²SCAN in VASP at 420 eV (PAW, Γ point, dipole correction) then relaxed it for up to 12 steps, towards 0.12 eV/Å. Atoms tagged 0 stayed where the potentials put them, and those tagged 2 moved as one body. A threshold shift is the vacuum step of a blank, which is the same stack with a layer of HfO₂, less this stack's. The learned potential is poor for open 4f shells, so it melted Y in place of Gd, and only the DFT relaxation tells the two apart. There Gd is trivalent, with its 4f electrons held in the core, so their levels are left out of the gap. Our DFT code has no PAW file of Eu, Gd or Yb with 4f in the core, so VASP calculated these cells. The undoped ones are our DFT code's.", "check_against_measurements": "This method missed its check: for six elements, differences between mean shifts were 0.32 V off, where 0.25 was allowed and predicting no change gives 0.44. That supports a large change's direction, and not its size. The other quantities are unchecked. Measured with Gd alone, in other stacks: about −0.35 V from a cap of unknown dose, though +0.11 V without the gate's silicon overlayer (Caraveo-Frescas et al., Applied Physics Letters, 2012). No measured shift was compared for Ra.", "limits": "There is no silicon channel, gate metal or fixed charge, and the layer was put at the interface by hand. The potentials have no explicit long-range electrostatics. PET-MAD's energies favour large dipoles more than r²SCAN's do, so it probably exaggerates differences between layers. The slab's free faces can set its gap. The melt's height is fixed by an assumed volume for each oxide, which the added thickness mostly repeats.", "note": "This is one small glass. Its step scatters from glass to glass by 0.6 to 1.2 V, depending on the layer, so only the mean of many is a prediction. A state's shares are of its weight inside VASP's PAW spheres, and another division would give other shares.", "zero_of_the_shifts": "The blank only adds HfO₂ to HfO₂, which should shift nothing, yet its vacuum step lies 0.26 ± 0.05 V from that of the stack with no layer, for an unknown cause. So the zero of these shifts is unsure by about that much, and those from the blank were mostly more negative than the measured ones.", "threshold_shift_of_all_cells_V": {"mean": -0.665, "standard_error": 0.073, "cells": 128, "mean_from_the_stack_with_no_layer": -0.4}, "r2SCAN": {"vacuum_step_hafnia_less_silica_eV": -1.449, "slab_gap_eV": 3.943, "highest_filled_state_shares": {"O": 0.8, "Si": 0.0, "Hf": 0.02, "Gd": 0.17, "Ra": 0.01}, "lowest_empty_state_shares": {"O": 0.15, "Si": 0.0, "Hf": 0.85, "Gd": 0.0, "Ra": 0.0}, "threshold_shift_V": 0.173, "largest_force_left_eV_per_angstrom": 0.425, "dopants": {"Gd": {"effective_coordination_number": 5.42, "oxygen_bond_angstrom": 2.277, "share_of_its_oxygens_on_Si": 0.42, "share_of_its_oxygens_on_Hf": 0.62}, "Ra": {"effective_coordination_number": 7.31, "oxygen_bond_angstrom": 2.884, "share_of_its_oxygens_on_Si": 0.4, "share_of_its_oxygens_on_Hf": 0.6}}, "Si_O_Si_bridges": 42, "oxygens_on_one_Si": 12, "O_O_bonds": 0}, "structure_from_the_learned_potentials": {"cell_angstrom": [10.5, 10.5, 29.0], "elements": "O O O O O O Si O Si Si Si O O O O O Si Si Si O O O O O O Si Si Si O O O Si O O O O Si O O O O Si O O O O Si Si O O Si Si O O Si O O O O O Si Si Si Si O O O Si O O O Si O O Hf O O Hf Hf Hf O O O Hf O O O O Hf O O O Hf O O Hf O O O O Hf O Hf O O Hf O O O O O O Hf Hf Hf O Hf Hf O O O Hf Hf O Hf O O O Hf O Hf O O O O O O O O Hf Hf O O Hf O O Gd O O Gd O O Ra Gd O Ra Gd O O Gd Gd O O", "tags": "0100011001001011101011011001110111101000011011110111000011000001101010102222111211211221221221212221112212222111221111111222111212112121212222111111111111111111111", "positions_angstrom": [[2.609, 7.785, 8.207], [7.313, 5.072, 11.353], [5.663, 5.964, 8.424], [4.306, 8.141, 6.259], [8.296, 1.01, 6.096], [7.27, 0.069, 13.499], [10.268, 2.023, 11.462], [8.242, 5.737, 7.419], [5.286, 4.387, 8.358], [2.005, 4.508, 14.24], [10.488, 8.053, 6.373], [6.395, 3.799, 7.349], [2.494, 0.076, 12.091], [2.153, 3.563, 5.639], [5.637, 3.632, 9.767], [1.57, 9.909, 8.818], [3.03, 4.212, 11.418], [8.825, 5.439, 5.933], [1.277, 8.336, 8.933], [3.838, 4.085, 7.696], [4.349, 0.903, 10.094], [6.88, 7.443, 12.237], [0.274, 1.742, 5.929], [8.847, 1.586, 12.206], [2.569, 9.758, 14.615], [6.728, 1.001, 6.426], [0.624, 3.317, 6.173], [2.553, 9.184, 13.041], [7.78, 6.986, 9.689], [0.14, 0.679, 10.647], [6.477, 1.127, 8.054], [5.638, 0.275, 9.224], [5.285, 3.633, 15.212], [6.58, 10.157, 10.35], [6.155, 3.15, 12.504], [6.797, 8.0, 7.443], [1.079, 3.409, 9.253], [1.538, 8.068, 5.855], [9.853, 0.628, 8.124], [2.889, 5.972, 6.184], [6.051, 10.086, 6.002], [10.404, 8.16, 11.798], [1.675, 1.919, 9.028], [4.785, 4.361, 5.279], [4.825, 0.805, 12.718], [2.161, 4.377, 10.034], [3.715, 1.104, 11.572], [0.652, 0.662, 9.115], [9.567, 6.902, 5.635], [10.322, 3.228, 10.335], [8.814, 0.09, 12.994], [7.866, 6.625, 11.272], [9.976, 4.324, 5.603], [4.895, 9.647, 8.324], [7.15, 6.618, 8.236], [6.222, 2.207, 5.442], [0.466, 4.798, 14.498], [0.817, 8.055, 10.452], [7.487, 4.775, 5.17], [0.604, 3.731, 7.728], [3.409, 4.463, 6.162], [5.507, 8.925, 7.005], [6.265, 3.812, 5.728], [5.963, 4.162, 11.275], [1.099, 8.374, 12.925], [0.049, 7.833, 8.025], [0.579, 2.426, 12.79], [2.859, 7.511, 6.624], [9.294, 9.36, 12.027], [9.984, 9.557, 6.024], [9.786, 0.061, 14.289], [9.77, 0.587, 6.517], [8.842, 3.596, 21.816], [1.849, 8.847, 21.823], [7.092, 10.261, 22.301], [3.592, 1.201, 23.83], [0.106, 4.724, 20.184], [5.928, 1.933, 14.117], [1.817, 3.908, 19.698], [5.344, 2.348, 23.404], [3.619, 2.366, 19.473], [6.864, 2.649, 18.756], [3.597, 8.892, 23.781], [2.326, 0.956, 18.861], [6.547, 7.726, 19.122], [1.845, 6.126, 22.013], [7.095, 6.452, 23.825], [9.4, 7.583, 19.098], [7.094, 5.011, 22.3], [1.844, 3.598, 21.819], [2.356, 4.352, 17.764], [5.347, 3.594, 21.817], [3.593, 10.26, 22.305], [5.181, 9.756, 17.849], [8.844, 8.845, 21.819], [7.989, 6.216, 19.043], [0.095, 6.452, 23.828], [5.342, 0.874, 22.016], [7.094, 1.202, 23.826], [2.296, 9.592, 17.902], [3.602, 3.323, 16.366], [8.818, 4.55, 18.137], [8.843, 2.349, 23.401], [3.595, 3.643, 23.775], [3.823, 7.653, 19.689], [1.846, 7.596, 23.405], [1.844, 0.875, 22.015], [0.093, 1.203, 23.828], [3.596, 6.45, 23.826], [7.56, 2.174, 15.298], [7.319, 6.384, 17.126], [3.643, 4.928, 20.134], [0.094, 10.262, 22.304], [3.594, 5.011, 22.299], [8.839, 9.555, 19.299], [5.438, 8.933, 15.355], [5.361, 3.496, 19.647], [3.598, 6.099, 18.324], [0.312, 9.856, 20.033], [9.435, 6.828, 11.781], [6.911, 4.938, 20.195], [5.345, 7.598, 23.401], [1.844, 2.348, 23.403], [0.093, 8.893, 23.779], [5.277, 9.129, 19.767], [3.425, 10.163, 20.166], [4.597, 7.084, 16.983], [8.844, 0.872, 22.013], [1.921, 8.509, 19.602], [5.342, 8.846, 21.816], [6.369, 8.18, 17.008], [7.077, 10.122, 20.193], [5.345, 6.123, 22.011], [0.848, 2.206, 19.316], [7.092, 8.894, 23.776], [4.944, 4.368, 17.801], [7.094, 3.645, 23.777], [4.734, 1.167, 15.541], [0.091, 3.644, 23.774], [0.094, 5.012, 22.301], [8.845, 7.598, 23.404], [8.845, 6.124, 22.013], [9.115, 0.882, 18.465], [3.938, 10.02, 16.226], [2.725, 1.468, 16.94], [1.723, 6.852, 18.512], [9.048, 2.879, 19.536], [3.196, 2.628, 11.671], [2.96, 5.245, 15.34], [1.266, 1.202, 14.549], [3.89, 8.378, 12.698], [2.529, 2.983, 14.607], [5.08, 6.297, 14.126], [5.926, 9.371, 12.196], [8.216, 4.887, 15.112], [10.37, 6.215, 16.557], [7.044, 4.061, 16.69], [8.135, 9.234, 17.272], [2.325, 4.914, 12.692], [8.787, 0.69, 16.315], [9.286, 3.394, 14.181], [4.508, 4.958, 11.506], [10.298, 2.189, 15.738]]}, "structure_after_r2SCAN": {"cell_angstrom": [10.5, 10.5, 29.0], "elements": "O O O O O O Si O Si Si Si O O O O O Si Si Si O O O O O O Si Si Si O O O Si O O O O Si O O O O Si O O O O Si Si O O Si Si O O Si O O O O O Si Si Si Si O O O Si O O O Si O O Hf O O Hf Hf Hf O O O Hf O O O O Hf O O O Hf O O Hf O O O O Hf O Hf O O Hf O O O O O O Hf Hf Hf O Hf Hf O O O Hf Hf O Hf O O O Hf O Hf O O O O O O O O Hf Hf O O Hf O O Gd O O Gd O O Ra Gd O Ra Gd O O Gd Gd O O", "tags": "0100011001001011101011011001110111101000011011110111000011000001101010102222111211211221221221212221112212222111221111111222111212112121212222111111111111111111111", "positions_angstrom": [[2.609, 7.785, 8.207], [7.279, 5.103, 11.296], [5.663, 5.964, 8.424], [4.306, 8.141, 6.259], [8.296, 1.01, 6.096], [7.277, 0.123, 13.534], [10.171, 2.055, 11.347], [8.242, 5.737, 7.419], [5.286, 4.387, 8.358], [1.807, 4.884, 14.249], [10.488, 8.053, 6.373], [6.395, 3.799, 7.349], [2.372, 0.156, 11.886], [2.153, 3.563, 5.639], [5.64, 3.599, 9.723], [1.574, 9.925, 8.792], [2.955, 4.31, 11.424], [8.825, 5.439, 5.933], [1.278, 8.351, 8.92], [3.838, 4.085, 7.696], [4.291, 1.001, 10.006], [6.804, 7.493, 12.161], [0.274, 1.742, 5.929], [8.772, 1.599, 12.093], [2.398, 9.909, 14.403], [6.728, 1.001, 6.426], [0.624, 3.317, 6.173], [2.399, 9.296, 12.866], [7.791, 7.016, 9.665], [0.084, 0.676, 10.618], [6.477, 1.127, 8.054], [5.603, 0.304, 9.229], [4.909, 3.796, 14.856], [6.471, 10.223, 10.429], [6.145, 3.145, 12.357], [6.797, 8.0, 7.443], [1.018, 3.434, 9.256], [1.538, 8.068, 5.855], [9.853, 0.628, 8.124], [2.889, 5.972, 6.184], [6.051, 10.086, 6.002], [10.305, 8.188, 11.715], [1.656, 1.948, 9.083], [4.785, 4.361, 5.279], [4.651, 0.884, 12.679], [2.039, 4.441, 10.061], [3.611, 1.186, 11.463], [0.65, 0.671, 9.112], [9.567, 6.902, 5.635], [10.167, 3.229, 10.193], [8.76, 0.113, 12.877], [7.808, 6.662, 11.247], [9.976, 4.324, 5.603], [4.895, 9.647, 8.324], [7.15, 6.618, 8.236], [6.222, 2.207, 5.442], [0.228, 5.108, 14.246], [0.772, 8.059, 10.416], [7.487, 4.775, 5.17], [0.604, 3.731, 7.728], [3.409, 4.463, 6.162], [5.507, 8.925, 7.005], [6.265, 3.812, 5.728], [5.926, 4.2, 11.196], [0.962, 8.454, 12.852], [0.049, 7.833, 8.025], [0.494, 2.59, 12.603], [2.859, 7.511, 6.624], [9.163, 9.365, 11.893], [9.984, 9.557, 6.024], [9.777, 0.039, 14.144], [9.77, 0.587, 6.517], [8.602, 3.785, 21.322], [1.609, 9.036, 21.329], [6.852, 10.449, 21.808], [3.352, 1.39, 23.336], [-0.171, 4.974, 19.728], [5.652, 2.142, 13.996], [1.51, 4.118, 19.222], [5.104, 2.536, 22.91], [3.42, 2.485, 18.787], [6.569, 2.869, 18.279], [3.357, 9.081, 23.287], [1.973, 1.038, 18.54], [6.382, 7.854, 18.715], [1.605, 6.314, 21.52], [6.855, 6.64, 23.332], [9.277, 7.816, 18.691], [6.853, 5.199, 21.806], [1.604, 3.786, 21.325], [2.08, 4.361, 17.332], [5.107, 3.783, 21.323], [3.353, 10.448, 21.811], [5.032, 9.924, 17.48], [8.603, 9.034, 21.326], [7.886, 6.412, 18.626], [-0.145, 6.64, 23.334], [5.102, 1.062, 21.522], [6.854, 1.391, 23.332], [2.1, 9.675, 17.503], [3.433, 3.234, 16.245], [8.599, 4.773, 17.66], [8.603, 2.537, 22.907], [3.355, 3.831, 23.281], [3.519, 7.745, 19.113], [1.606, 7.785, 22.912], [1.604, 1.063, 21.521], [-0.147, 1.391, 23.334], [3.356, 6.638, 23.332], [7.289, 2.497, 15.023], [7.201, 6.668, 16.704], [3.345, 5.093, 19.619], [-0.146, 10.45, 21.81], [3.354, 5.199, 21.806], [8.599, 9.752, 18.88], [5.273, 9.239, 14.962], [5.082, 3.712, 19.179], [3.221, 6.226, 17.599], [0.172, 10.112, 19.518], [9.373, 6.834, 11.778], [6.726, 5.115, 19.715], [5.105, 7.786, 22.908], [1.604, 2.536, 22.91], [-0.147, 9.082, 23.285], [5.013, 9.156, 19.312], [3.201, 10.299, 19.721], [4.416, 7.376, 16.56], [8.604, 1.06, 21.519], [1.639, 8.548, 19.111], [5.102, 9.034, 21.323], [6.188, 8.407, 16.59], [6.813, 10.258, 19.738], [5.105, 6.311, 21.517], [0.58, 2.394, 18.961], [6.851, 9.082, 23.282], [4.695, 4.612, 17.367], [6.854, 3.833, 23.284], [4.491, 1.434, 15.55], [-0.149, 3.833, 23.281], [-0.146, 5.201, 21.807], [8.604, 7.786, 22.911], [8.605, 6.313, 21.52], [8.841, 1.06, 18.078], [3.686, 10.161, 15.978], [2.264, 1.453, 16.559], [1.39, 6.987, 17.919], [8.763, 3.093, 19.078], [3.143, 2.723, 11.658], [2.667, 5.766, 15.312], [1.078, 1.44, 14.449], [3.709, 8.461, 12.519], [2.242, 3.344, 14.623], [4.893, 6.363, 13.88], [5.801, 9.419, 12.322], [7.81, 5.219, 14.556], [9.891, 7.004, 15.804], [6.828, 4.383, 16.299], [7.975, 9.381, 16.889], [2.359, 5.103, 12.699], [8.469, 0.899, 15.909], [9.036, 3.714, 13.777], [4.47, 4.998, 11.385], [9.934, 2.443, 15.374]]}, "run_times": ["melt and quench of 2 cells with the learned potential PET-MAD, 64 runs (163 atoms): 2,218 to 5,334 s each on 4 vCPUs (AMD EPYC, Intel Xeon).", "r²SCAN relaxation in VASP, 128 runs (163 atoms): 1,166 to 4,806 s each on 16 vCPUs (AMD EPYC, Intel Xeon).", "HSE06 single point in VASP, 4 runs (163 atoms): 1,309 to 2,585 s each on 16 vCPUs (AMD EPYC, Intel Xeon)."]}